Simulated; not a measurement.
{"formula": "BiCdFeO4", "space_group": "Cmcm", "property": "effective masses", "method": {"name": "r²SCAN+U without spin–orbit coupling or phonons, as the bare bands' conductivity masses, averaged over each edge's carriers at 300 K", "program": "The DFT code and BoltzTraP2 26.3.1", "known_error": "We have no test on magnets, whose masses depend strongly on the functional and the U."}, "notes": ["A carrier's mass is the harmonic mean over directions.", "The distance to the next band is the least at one k-point, among the states within 0.1 eV of the edge.", "Spin–orbit coupling on its heavy atoms can change the masses markedly.", "The moments are held in their order, which a real crystal may have lost at 300 K. Another order, even of nearly the same energy, can halve or double a heavy mass.", "These masses can depend strongly on the U, and with the same U two codes differed by a quarter in one of our tests. Real carriers in such a crystal may hop as small polarons, which are left out.", "Coordinates of k are in the reciprocal axes of the conventional cell.", "The remaining notes are on the crystal's structure and ground state.", "In our tests on oxides, the gap in r²SCAN with a U missed measured ones by 0.5 eV on average, and was about as often too wide as too narrow.", "With spin–orbit coupling a gap in r²SCAN+U is usually too narrow, so it needn't be nearer the real one than the gap without.", "r²SCAN+U can choose the wrong magnetic order, or give one to a crystal that really has none."], "caution": "Some of these results are doubtful; see the notes after them.", "values": {"electron_mass_mₑ": 1.9, "electron_masses_by_direction_mₑ": {"along c": 0.97, "along b": 2.4, "along a": 5.9}, "electron_density_of_states_mass_mₑ": 2.7, "effective_density_of_conduction_states_at_300_K_per_cm3": 1.1e+20, "conduction_bottom_at": "Γ", "distance_to_the_next_conduction_band_of_its_spin_eV": 0.15, "hole_mass_mₑ": 1.4, "hole_masses_by_direction_mₑ": {"along b": 0.93, "along c": 1.3, "along a": 4.0}, "hole_density_of_states_mass_mₑ": 1.7, "effective_density_of_valence_states_at_300_K_per_cm3": 5.6e+19, "valence_top_at": "Γ", "distance_to_the_next_valence_band_of_its_spin_eV": 0.71}, "structure": {"cell": {"a": 6.16, "b": 9.585, "c": 7.005}, "sites": [["Bi", "4a", 0, 0, 0], ["Cd", "4c", 0, 0.3309, 0.25], ["Fe", "4c", 0, 0.6497, 0.25], ["O", "8f", 0, 0.2417, 0.5304], ["O", "8g", 0.2366, 0.5178, 0.25]], "relaxed_in": "r²SCAN+U (U = 2.5 eV on Fe)", "starting_structure": "a calculated one from the Alexandria database"}, "ground_state": {"method": "r²SCAN+U", "program": "dft", "energy_above_hull_meV_per_atom": 107, "magnetic_order": "antiferromagnetic"}, "notes_on_the_results": {"notes": ["HSE06 puts the conduction bottom at zone-boundary point k = (0.5, 0.5, 0), so the electrons' masses may differ from these."]}, "run_times": {"this_property": ["r²SCAN+U single point with band energies, 5 runs (14 atoms, 192 k-points, spin-polarised): from 25 s (bands at 52 k-points) to 96 s (bands at 320 k-points) on 16 vCPUs (Intel Xeon), summing to 5.9 min.", "BoltzTraP2, band interpolation and Boltzmann transport (14 atoms, 10 bands, 551 irreducible k-points): 7 s on 4 vCPUs (AMD EPYC).", "Together these used 95 vCPU-minutes."]}}